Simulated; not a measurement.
{"formula": "SrCa3Mg8", "space_group": "R3m", "property": "relaxed structure and formation energy", "method": {"name": "r²SCAN", "program": "dft", "known_error": "On alloys and other crystals with few anions or none in our tests, it missed measured formation enthalpies by 0.05 eV per atom and volumes by 1.5% on average. Its competing phases and elements may have used any of our builds. Put on one zero, their energies agreed within 0.13 meV per atom in nine of ten, but about one magnetic run in fifty ended in another state."}, "notes": ["A learned potential took the relaxation's first steps, and DFT finished it. No distortion of lower symmetry was looked for, except any that an order of spins or orbitals brings, so the crystal may be unstable against one.", "The hull is built from a list of measured and predicted phases of these elements, in the same method. Most of those were relaxed by a learned potential and then loosely by DFT, which in a few left the potential's cell as it was.", "The states at the Fermi level are averaged over about 0.1 eV.", "A label such as Ca1 counts that element's sites, in the structure's order.", "The formation energy is relative to fcc Sr (ferromagnetic in r²SCAN, unlike the real metal; the moments lower that metal by about 8 meV per Sr atom), fcc Ca and hcp Mg.", "Our list of phases has no other structure of this formula, so none was compared."], "values": {"formation_energy_eV_per_atom": -0.119, "energy_above_hull_meV_per_atom": 7, "cohesive_energy_eV_per_atom": 1.93, "band_gap_eV": 0.0, "states_at_fermi_level_per_eV_per_atom": 0.65, "unenhanced_sommerfeld_coefficient_mJ_per_K2_per_mol_of_atoms": 1.54, "density_g_per_cm3": 1.91, "volume_Å3_per_atom": 29.1, "magnetic_order": "none", "dimensions_of_bonding": 3, "is_polar": true, "nearest_neighbours_Å": {"Mg–Mg": 3.11, "Ca–Mg": 3.62, "Sr–Mg": 3.68}, "neighbours": {"Sr": "12 Mg (3 at 3.68, 6 at 3.69 and 3 at 3.71 Å) and 4 Ca (3 at 3.86 and 1 at 3.87 Å)", "Ca1": "12 Mg (3 at 3.62, 3 at 3.67 and 6 at 3.68 Å), 3 Ca at 3.83 Å and 1 Sr at 3.87 Å", "Ca2": "12 Mg (3 at 3.64, 6 at 3.67 and 3 at 3.68 Å) and 4 Ca (1 at 3.81 and 3 at 3.83 Å)", "Ca3": "12 Mg (6 at 3.67, 3 at 3.68 and 3 at 3.75 Å), 1 Ca at 3.81 Å and 3 Sr at 3.86 Å", "Mg1": "6 Mg (3 at 3.15 and 3 at 3.17 Å), 3 Sr at 3.68 Å and 3 Ca at 3.68 Å [icosahedron]", "Mg2": "6 Mg at 3.11 Å and 6 Ca (3 at 3.67 and 3 at 3.68 Å) [icosahedron]", "Mg3": "6 Mg at 3.11 to 3.17 Å, 4 Ca (1 at 3.64, 2 at 3.68 and 1 at 3.75 Å) and 2 Sr at 3.69 Å [icosahedron]", "Mg4": "6 Mg (1 at 3.11, 2 at 3.12 and 3 at 3.15 Å), 5 Ca (1 at 3.62 and 4 at 3.67 Å) and 1 Sr at 3.71 Å [icosahedron]"}, "lowest_mixture_of_other_formulas": [{"formula": "CaMg2", "space_group": "P6_3/mmc", "share_of_atoms": 0.75, "formation_energy_eV_per_atom": -0.131, "structure_is_from": "the Materials Project"}, {"formula": "SrMg2", "space_group": "P6_3/mmc", "share_of_atoms": 0.25, "formation_energy_eV_per_atom": -0.111, "structure_is_from": "the Materials Project"}], "energy_above_that_mixture_meV_per_atom": 7}, "structure": {"cell": {"a": 6.272, "c": 30.747}, "sites": [["Sr", "3a", 0, 0, 0], ["Ca", "3a", 0, 0, 0.1258], ["Ca", "3a", 0, 0, 0.4996], ["Ca", "3a", 0, 0, 0.6236], ["Mg", "3a", 0, 0, 0.3121], ["Mg", "3a", 0, 0, 0.8124], ["Mg", "9b", 0.1663, 0.8337, 0.3968], ["Mg", "9b", 0.1674, 0.8326, 0.8946]], "relaxed_in": "r²SCAN", "before_relaxation": {"source": "a calculated one from the Alexandria database", "space_group": "R3m", "cell": {"a": 6.272, "c": 30.737}, "sites": [["Sr", "3a", 0, 0, 0], ["Ca", "3a", 0, 0, 0.1259], ["Ca", "3a", 0, 0, 0.4997], ["Ca", "3a", 0, 0, 0.6235], ["Mg", "3a", 0, 0, 0.3119], ["Mg", "3a", 0, 0, 0.8123], ["Mg", "9b", 0.1662, 0.8338, 0.3968], ["Mg", "9b", 0.1674, 0.8326, 0.8946]]}}, "notes_on_the_results": {"notes": ["The relaxed crystal is itself among the listed phases, one from Alexandria.", "No lower state came from starting with parallel or opposed spins. The first, coarse run had moments, which died in the relaxation."]}, "run_times": {"relaxation_and_ground_state": ["The learned potential PET-MAD, first guess at the structure, which DFT may not use (12 atoms): 15 s on 4 vCPUs (AMD EPYC).", "r²SCAN single point, 9 runs (12 atoms): from 9 s (108 k-points, light settings) to 26 s (256 k-points) on 4 vCPUs (AMD EPYC), summing to 3.2 min.", "r²SCAN single point, 2 runs (24 atoms, 64 k-points, spin-polarised, light settings): 12 to 18 s each on 16 vCPUs (AMD EPYC).", "r²SCAN relaxation, 2 runs (12 atoms, 108 k-points, spin-polarised, 4 steps): 16 s each on 16 vCPUs (AMD EPYC).", "r²SCAN single point with band energies (12 atoms, 196 k-points, bands at 88 k-points): 18 s on 16 vCPUs (AMD EPYC).", "Together these used 35 vCPU-minutes."]}}